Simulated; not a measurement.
{"formula": "Cu2Co3O8", "space_group": "P-1", "property": "relaxed structure and formation energy", "method": {"name": "r²SCAN+U (U = 3 eV on Cu and 2.3 eV on Co)", "program": "dft", "known_error": "On oxides, oxysalts and halides of mono- and divalent Cu in our tests, each left out of the fit of its elements' energies, it missed measured formation enthalpies by 0.02 eV per atom on average. Its competing phases and elements may have used any of our builds. Put on one zero, their energies agreed within 0.13 meV per atom in nine of ten, but about one magnetic run in fifty ended in another state."}, "notes": ["A learned potential took the relaxation's first steps, and DFT finished it. No distortion of lower symmetry was looked for, except any that an order of spins or orbitals brings, so the crystal may be unstable against one.", "The hull is built from a list of measured and predicted phases of these elements, in the same method. Most of those were relaxed by a learned potential and then loosely by DFT, which in a few left the potential's cell as it was.", "The energies of the metals with a U, and of O₂, F₂ and Cl₂, each have a shift that is fitted to measured formation enthalpies.", "A label such as Co1 counts that element's sites, in the structure's order.", "The formation energy is relative to Cu's fitted energy, Co's fitted energy and O₂'s fitted energy.", "Its gap is called direct or indirect in the zone of the magnetic cell, which is twice as large as the crystal's primitive cell and folds its bands.", "In our tests on ten oxides and oxychlorides of divalent Cu, the gap in r²SCAN with a U missed measured ones by 0.4 eV on average, and was from 1.0 too narrow to 0.4 too wide.", "r²SCAN+U can choose the wrong magnetic order, or give one to a crystal that really has none.", "Where Cu is beyond divalent, the gap and the moments can be false: r²SCAN with a U gave both to LaCuO₃, whose films are paramagnetic metals (Wang et al., arXiv:2504.07369, 2025).", "With a U, an order of the d orbitals can distort a crystal far more than it really does."], "caution": "Some of these results are doubtful; see the notes after them.", "values": {"formation_energy_eV_per_atom": -0.838, "energy_above_hull_meV_per_atom": 116, "band_gap_eV": 0.25, "gap_is_direct": false, "least_direct_gap_eV": 0.27, "density_g_per_cm3": 6.1, "volume_Å3_per_atom": 9.04, "magnetic_order": "antiferromagnetic", "kind_of_order_is_decided_in_this_method": true, "net_moment_μB_per_formula_unit": 0.0, "dimensions_of_bonding": 3, "is_polar": false, "nearest_neighbours_Å": {"Co–O": 1.82, "Cu–O": 1.92}, "neighbours": {"Cu": "6 O at 1.92 to 2.14 Å [CuO₆ octahedron, uneven bonds, angles 75 to 103°]", "Co1 and Co2": "6 O at 1.82 to 1.91 Å [CoO₆ octahedron, angles 82 to 102°]", "O1": "2 Co at 1.82 and 1.84 Å and 1 Cu at 1.92 Å", "O2 and O4": "2 Co at 1.87 to 1.91 Å and 2 Cu at 1.94 to 2.14 Å", "O3": "3 Co (1 at 1.89 and 2 at 1.91 Å) and 1 Cu at 2.03 Å"}, "shortest_distances_of_other_pairs_Å": {"Cu–Co": 2.6, "Co–Co": 2.73, "Cu–Cu": 2.89}, "lowest_mixture_of_other_formulas": [{"formula": "Co3O4", "space_group": "Fd-3m", "share_of_atoms": 0.538, "formation_energy_eV_per_atom": -1.309, "structure_is_from": "the Materials Project"}, {"formula": "CuO", "space_group": "C2/c", "share_of_atoms": 0.308, "formation_energy_eV_per_atom": -0.813, "structure_is_from": "the Materials Project"}, {"formula": "O2", "share_of_atoms": 0.154}], "energy_above_that_mixture_meV_per_atom": 116}, "structure": {"cell": {"a": 4.845, "b": 5.215, "c": 5.531, "alpha": 107.65, "beta": 90.24, "gamma": 116.57}, "sites": [["Cu", "2i", 0.2174, 0.4427, 0.627], ["Co", "1a", 0, 0, 0], ["Co", "2i", 0.4745, 0.9677, 0.2455], ["O", "2i", 0.0508, 0.7611, 0.1638], ["O", "2i", 0.0832, 0.7761, 0.6941], ["O", "2i", 0.4463, 0.2243, 0.0743], ["O", "2i", 0.4825, 0.2495, 0.5532]], "relaxed_in": "r²SCAN+U (U = 3 eV on Cu and 2.3 eV on Co)", "before_relaxation": {"source": "a calculated one from the Alexandria database", "space_group": "C2/m", "cell": {"a": 10.188, "b": 5.639, "c": 4.885, "beta": 111.48}, "sites": [["Cu", "4i", 0.3122, 0, 0.8545], ["Co", "2a", 0, 0, 0], ["Co", "4h", 0, 0.2567, 0.5], ["O", "4i", 0.1066, 0, 0.7476], ["O", "4i", 0.3899, 0, 0.2828], ["O", "8j", 0.1036, 0.2334, 0.2574]]}}, "notes_on_the_results": {"notes": ["The crystal's relaxation began in space group C2/m with 13 atoms in the primitive cell, and didn't keep that symmetry.", "Through its 6 O, Cu shares a face with 1 Co, edges with 2 Cu, and corners with 10 Co. Through its 6 O, Co1 shares edges with 4 Co, and corners with 8 Cu. Through its 6 O, Co2 shares a face with 1 Cu, edges with 4 Co, and corners with 6 Cu.", "No other structure of this formula was found to lie lower.", "Against the structure on which the magnetic orders were first compared, the lowest one's relaxation strains the crystal by up to 15.3% and shifts atoms by up to 0.52 Å.", "Occupations of the d shells' natural orbitals, out of 1 for each spin, with U = 2.3 eV on Co and 3 eV on Cu: Cu, majority 0.99 × 5 and minority 0.99 × 3, 0.63, 0.55; Co1, majority 1.00, 0.99, 0.98, 0.38, 0.36 and minority 0.98, 0.97, 0.81, 0.39, 0.33; Co2, majority 0.99, 0.98, 0.97, 0.37, 0.35 and minority 0.99, 0.95, 0.89, 0.38, 0.36.", "The electrons with a U may settle in several states, and this is the lowest that a search found in this cell. The orbitals with a U have less symmetry than the starting structure, and the atoms were free to follow."]}, "run_times": {"relaxation_and_ground_state": ["The learned potential PET-OMat, first guess at the structure, which DFT may not use (13 atoms): 8 s on 4 vCPUs (AMD EPYC).", "r²SCAN+U single point, 21 runs (13 atoms): from 12 s to 2.7 min (both of those: 72 k-points, spin-polarised) on 4 vCPUs (AMD EPYC), summing to 13 min.", "r²SCAN+U single point, 103 runs (spin-polarised): from 7 s (26 atoms, 24 k-points, light settings) to 2.3 min (26 atoms, 480 k-points) on 16 vCPUs, summing to 47 min.", "r²SCAN+U search for the lowest filling of the orbitals, 5 runs (spin-polarised, light settings): from 29 s (26 atoms, 12 k-points) to 13 min (13 atoms, 24 k-points) on 4 vCPUs (AMD EPYC), summing to 27 min.", "r²SCAN+U relaxation, 17 runs (spin-polarised): from 15 s (13 atoms, 135 k-points, 8 steps) to 2.0 min (13 atoms, 294 k-points, 17 steps) on 16 vCPUs, summing to 14 min.", "r²SCAN+U relaxation (13 atoms, 135 k-points, spin-polarised, 8 steps): 3.6 min on 16 vCPUs (AMD EPYC).", "r²SCAN+U single point with band energies, 2 runs (26 atoms, 168 k-points, spin-polarised): 32 s (bands at 14 k-points) and 62 s (bands at 245 k-points) on 16 vCPUs (AMD EPYC).", "Together these used 20 vCPU-hours."]}}